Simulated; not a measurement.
{"formula": "ScFeB4", "space_group": "Pbam", "property": "vacancy", "of": {"defect": "B vacancy", "site": ["B", "4h", 0.1136, 0.5477, 0.5], "charge": 0}, "method": {"name": "r²SCAN supercell, relaxed in a fixed cell", "program": "dft", "known_error": "In 25 pure metals the vacancy's energy was 0.3 eV from the measured one on average and up to 1.1 eV off; no alloy or metallic compound was checked, and of magnetic compounds only two oxides, whose O vacancies were 0.3 and 0.9 eV too high."}, "notes": ["It is in a supercell of 96 atoms that repeats every 8.6 Å.", "In the compound the chemical potential of B is at most its element's, and wherever it is lower, the vacancy costs less by as much.", "An element's sites are numbered in the order in which the structure lists them."], "structure": {"cell": {"a": 5.748, "b": 11.096, "c": 3.22}, "sites": [["Sc", "4g", 0.1286, 0.1499, 0], ["Fe", "4g", 0.1345, 0.4108, 0], ["B", "4h", 0.0226, 0.6932, 0.5], ["B", "4h", 0.1136, 0.5477, 0.5], ["B", "4h", 0.1356, 0.969, 0.5], ["B", "4h", 0.2118, 0.8148, 0.5]], "relaxed_in": "r²SCAN", "starting_structure": "a calculated one from the Materials Project"}, "values": {"formation_energy_with_its_atom_put_in_its_element_eV": 1.9, "the_same_with_no_atom_moved_eV": 2.21, "element_as": "α-rhombohedral B (space group R-3m)", "change_of_net_moment_muB": 0.0}, "ground_state": {"method": "r²SCAN", "program": "dft", "energy_above_hull_meV_per_atom": 0, "magnetic_order": "none"}, "notes_on_the_results": {"notes": ["Of the sites that DFT relaxed, the cheapest is B2.", "Relaxing moves the nearest atoms: 3 B by between 0.20 Å inwards and 0.01 Å outwards.", "Some of its spins oppose each other, with up to 1.3 μB on one atom.", "A learned potential (PET-OMat) gave DFT its first guesses, and found no other low minimum by pushing the atoms around this vacancy. Also relaxed: B4, 0.77 eV higher (its largest move is B's 0.13 Å); B1, 0.83 eV higher (its largest move is B's 0.11 Å); B3, 0.84 eV higher (its largest move is B's 0.09 Å). That comparison is only on the relaxation's coarser k-points."]}, "run_times": {"this_property": ["The learned potential PET-OMat, relaxations of a supercell with a vacancy (95 atoms, 4 defect positions): 45 s on 16 vCPUs (AMD EPYC).", "r²SCAN relaxation in a fixed cell, 10 runs (32 k-points): from 52 s (95 atoms, 4 steps) to 7.7 min (95 atoms, spin-polarised, 8 steps) on 16 vCPUs (AMD EPYC), summing to 33 min.", "r²SCAN single point, 14 runs: from 16 s (24 atoms, 768 k-points) to 19 min (95 atoms, 192 k-points, spin-polarised) on 16 vCPUs (AMD EPYC), summing to 64 min.", "r²SCAN single point (24 atoms, 128 k-points): 16 s on 4 vCPUs (AMD EPYC).", "Together these used 26 vCPU-hours.", "Its runs, timed or not, include those on the perfect crystal, but not any shared ones behind its element's energy."]}}